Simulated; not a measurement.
{"formula": "La2ScPd3Sn4", "space_group": "P-4m2", "property": "optical response and colour of a metal", "method": {"name": "r²SCAN", "program": "dft", "known_error": "In our tests on 21 metals, its reflectance near 633 nm missed the measured one by 4 percentage points in the median, but by 19 to 28 in copper, TiN and AuAl₂, and in an earlier test by 38 in VN."}, "notes": ["The spectrum is that of independent particles, without local fields or spin–orbit coupling. The free electrons' damping isn't calculated, but taken as 0.1 eV. The transitions between bands are smeared by 0.1 eV, and their lifetimes, which would smooth peaks and dips, are left out.", "A reflectance is a flat surface's at normal incidence, and the colour is that of its mirror reflection in daylight. They and ε are means over polarisations. The film is free-standing and has that mean ε, and the sunlight is AM1.5G. The sphere is far smaller than the wavelength, and a value for a range is a mean over photon energy.", "r²SCAN misplaces the f levels of La, so the transitions from or to them are unreliable.", "The lowest plasmon is taken as the first energy at which ε₁ rises through zero with an ε₂ under 2, or under 5 if that zero is sharp. The strongest peak of energy loss can lie far higher. Over 8 eV ε₁ often grazes zero, so the plasmon can be many eV wide, and another zero could have counted. Its energy hasn't been tested against measurement."], "values": {"unscreened_plasma_energy_of_free_electrons_eV": 3.31, "least_unscreened_plasma_energy_over_polarisations_eV": 1.48, "polarisation_of_plasmon_and_onset": "across c", "lowest_plasmon_eV": 12.79, "interband_onset_eV": null, "reflectance_percent": {"450 nm": 45, "550 nm": 50, "633 nm": 48, "650 nm": 49}, "permittivity_at_633_nm": {"ε1": 0.82, "ε2": 15}, "interband_ε2": {"0.5 eV": 51, "0.75 eV": 24, "1 eV": 23, "1.25 eV": 23, "1.5 eV": 20, "2 eV": 15, "3 eV": 10, "5 eV": 8.1}, "colour_CIELAB": {"L*": 75, "a*": -3, "b*": 3, "C*": 4}, "sunlight_absorbed_by_an_opaque_piece_percent": 47, "daylight_through_a_10_nm_film_percent": 29, "width_of_hyperbolic_range_eV": 0.0, "absorption_of_a_small_sphere_in_water_um2_per_um3": {"400 to 700 nm": 19, "700 to 1350 nm": 6.4}, "mean_interband_ε2_from_800_to_2500_nm": 25}, "structure": {"cell": {"a": 4.458, "c": 11.941}, "sites": [["La", "2g", 0, 0.5, 0.2612], ["Sc", "1a", 0, 0, 0], ["Pd", "1b", 0.5, 0.5, 0], ["Pd", "2g", 0, 0.5, 0.6285], ["Sn", "1c", 0.5, 0.5, 0.5], ["Sn", "1d", 0, 0, 0.5], ["Sn", "2g", 0, 0.5, 0.8508]], "relaxed_in": "r²SCAN", "starting_structure": "a calculated one from the Alexandria database"}, "ground_state": {"method": "r²SCAN", "program": "dft", "energy_above_hull_meV_per_atom": 49, "magnetic_order": "none"}, "notes_on_the_results": {"notes": ["The free electrons' plasma energy is 3.31 eV (3.9 across c and 1.5 along c). The plasmon is given for light polarised across c, where the crystal conducts best. That polarisation's ε₁ first rises through zero at 1.94 eV, but with an ε₂ of 15 that is too damped to count as a plasmon. The lowest zero that is sharp, or has little loss, is the plasmon at 12.79 eV.", "For light polarised across c, the ε₂ of the transitions between bands is already over 1 at 0.3 eV, the lowest energy that is looked at, so no onset is given. A clear window, in which it stays under 1 just above the plasmon, is looked for only where the plasmon lies under 5 eV.", "The absorption of a small sphere of it in water has no strong, clear peak between 0.5 and 5 eV, but rises to 58 μm² per μm³ by 5 eV. The sphere's plasmon needs ε₁ near −3.5 and a small ε₂.", "From 0.76 eV to 1.94 eV, ε₁ is negative for one polarisation and positive for another, and that is the widest of several such stretches. But to count as hyperbolic it has to be larger in size than ε₂ in both, and no such range is 0.05 eV wide. Within that stretch it comes nearest at 0.91 eV, where ε is −5.8 + 25i across c and 5.7 + 25i along c."]}, "run_times": {"this_property": ["r²SCAN single point with independent-particle optics (10 atoms, 256 k-points, 128-point k-mesh for the optics, 184 bands, k·p interpolation between the k-points): 2.5 min on 4 vCPUs (AMD EPYC)."]}}